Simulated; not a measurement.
{"formula": "Sr6Bi3O2", "space_group": "I4/mmm", "property": "pair of antisites", "of": {"defect": "Bi and Sr on each other's sites", "ends_as": "another defect, in which an exchanged atom lies far from the site that it was given", "charge": 0}, "method": {"name": "r²SCAN+rVV10 supercell, relaxed in a fixed cell", "program": "dft", "known_error": "It wasn't checked against measurement; in our tests larger cells changed it by up to 0.52 eV, and may change it by more where the two atoms aren't neighbours or leave their sites."}, "notes": ["Two nearby atoms of unlike elements, from among Bi and Sr, were exchanged in a supercell of 55 atoms that repeats every 11.2 Å, and all atoms were relaxed in the fixed cell.", "An element's sites are numbered in the order in which the structure lists them.", "The values leave out spin–orbit coupling."], "values": {"energy_to_exchange_two_nearby_atoms_eV": 3.38}, "structure": {"cell": {"a": 5.002, "c": 26.972}, "sites": [["Sr", "4e", 0, 0, 0.3065], ["Sr", "8g", 0, 0.5, 0.0858], ["Bi", "2a", 0, 0, 0], ["Bi", "4e", 0, 0, 0.1779], ["O", "4e", 0, 0, 0.3964]], "relaxed_in": "r²SCAN+rVV10", "starting_structure": "a calculated one from the Alexandria database"}, "ground_state": {"method": "r²SCAN+rVV10", "program": "dft", "energy_above_hull_meV_per_atom": 71, "magnetic_order": "none"}, "notes_on_the_results": {"notes": ["The cheapest pair that stays exchanged is Bi2–Sr2 (3.52 Å), whose exchange takes 3.38 eV.", "The exchanged Sr ends 2.6 Å from the site that it was given, so the energy is that of what the swap turns into, and not of a plain pair of antisites. The distances that shorten by 0.4 Å or more, to under 3.6 Å, are 1 Bi–Sr from 5.00 to 3.26 Å and 2 Bi–Sr from 5.26 to 3.29 Å. In all, 2 Sr move by 0.7 to 2.6 Å.", "One Bi lies 8.5 Å away, about as far as the supercell reaches, yet its bond to one Sr, which is 6.1 Å from the defect, goes from 3.56 to 3.42 Å. So the distortion may be that of the defect and its copies together, and a lone one's may differ. A learned potential (PET-OMat) gave DFT its first guesses, and found no other low minimum by pushing the atoms around this pair, leaving aside any in which it goes back. Also relaxed: Bi2–Sr1 (6.09 Å), 0.24 eV higher. Bi1–Sr2 (3.41 Å), Bi2–Sr1 (3.56 Å) and Bi2–Sr1 (3.47 Å) don't count, since on relaxing one of the two atoms goes back to its own site. But the exchange of Bi1–Sr2 (3.41 Å) then leaves another defect, with an atom of Sr 3.3 Å from the nearest Sr site. That takes only about 1.2 eV, on the relaxation's k-points and with no further check, so the crystal may disorder more easily than its swap suggests. Further pairs were relaxed only with that potential, which can't rule out Bi1–Sr2 (6.05 Å) and Bi1–Sr1 (6.30 Å).", "The remaining notes are on the crystal's structure and ground state.", "Spin–orbit coupling takes the ground state's density of states at the Fermi level from 0.47 to 0.33 per eV per atom."]}, "run_times": {"this_property": ["The learned potential PET-OMat, relaxations of a supercell with an antisite pair, 2 runs (55 atoms): 41 s (5 defect positions) and 44 s (2 defect positions) on 16 vCPUs.", "r²SCAN+rVV10 relaxation in a fixed cell, 5 runs (55 atoms, 12 k-points): from 94 s (7 steps) to 3.7 min (26 steps) on 16 vCPUs, summing to 13 min.", "r²SCAN+rVV10 relaxation in a fixed cell, 2 runs (55 atoms, 12 k-points, 6 steps): 6 s each on one H100 GPU.", "r²SCAN+rVV10 single point, 2 runs (11 atoms): 20 s (60 k-points) and 4.3 min (480 k-points) on 4 vCPUs (Intel Xeon 6975P-C).", "r²SCAN+rVV10 single point, 2 runs (55 atoms, 96 k-points): 11 s each on one H100 GPU.", "Together these used 4.2 vCPU-hours and 34 s of an H100.", "Its runs, timed or not, include those on the perfect crystal."]}}